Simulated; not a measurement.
{"formula": "VWFe", "space_group": "P4/nmm", "property": "electric field gradients and quadrupole couplings", "method": {"name": "r²SCAN", "program": "dft", "known_error": "In our tests on 74 crystals, none a known magnet or with a U, 83 quadrupole couplings lay typically 10% from the measured ones, but small ones can be far off, and in four salts with nearly degenerate d orbitals Fe's Mössbauer splittings were mostly 1.6 to 3 times too large."}, "notes": ["The gradients are for atoms at rest. Vzz is the tensor's principal value of largest size. A coupling is the size of eQVzz/h, for the isotope's tabulated quadrupole moment Q (Stone, IAEA, INDC(NDS)-0833, 2021).", "Spin–orbit coupling is left out, which can move the gradients at and beside W. In our tests it moved some heavy elements' by next to nothing, and Bi's in Bi₂Se₃ by over half.", "We haven't compared a gradient at W with measurement, so the known error doesn't cover it.", "The gradients are those of the magnetic state, whose order, uneven filling of the orbitals or slight distortion can give a site a gradient or an asymmetry that the structure's symmetry forbids. Where it makes a site's atoms differ, the largest is given. An NQR line leaves out the hyperfine field of that order, which would split it.", "The remaining notes are on the crystal's structure and ground state.", "r²SCAN puts the magnetic metals Cr, Fe and Co too low in energy beside many of their compounds, so one that has been made can seem unstable, most of all where that element is among its competing phases.", "r²SCAN can give a metal moments that are too large, or that the real one lacks, and can choose the wrong order."], "caution": "Some of these results are doubtful; see the notes after them.", "structure": {"origin_choice": 2, "cell": {"a": 3.047, "c": 8.905}, "sites": [["V", "2c", 0.25, 0.25, 0.2345], ["W", "2c", 0.25, 0.25, 0.5907], ["Fe", "2c", 0.25, 0.25, 0.9218]], "relaxed_in": "r²SCAN", "starting_structure": "a calculated one from the Alexandria database"}, "values": {"sites": {"V": {"Vzz_1e21_V_per_m2": 0.55, "asymmetry": 0.0, "Vzz_axis": "along c (towards a neighbouring Fe)", "isotope": "51V", "quadrupole_coupling_size_MHz": 0.693, "highest_NQR_line_MHz": 0.149}, "W": {"Vzz_1e21_V_per_m2": 2.81, "asymmetry": 0.0}, "Fe": {"Vzz_1e21_V_per_m2": -2.91, "asymmetry": 0.0}}}, "ground_state": {"method": "r²SCAN", "program": "dft", "energy_above_hull_meV_per_atom": 54, "magnetic_order": "ferrimagnetic"}, "notes_on_the_results": {"notes": ["By Löwdin's projections, V's d orbitals hold 3.96 electrons, and dxy + dx²−y² − (dxz + dyz)/2 − dz² is −0.01, with z along the axis of Vzz. These counts move charge from anions to cations, so they compare only between sites with like neighbours, and to about 0.03 electron. A positive imbalance makes Vzz more positive, but uneven p orbitals, which aren't counted, often outweigh it.", "At W and Fe, a coarser mesh of k-points may change the gradient by up to a quarter, or by 0.04 × 10²¹ V/m² where it is small."]}, "run_times": {"this_property": ["r²SCAN single point with electric field gradients, 2 runs (6 atoms, spin-polarised): 20 s (2,250 k-points) and 63 s (4,704 k-points) on 16 vCPUs.", "r²SCAN single point (6 atoms, 1,024 k-points, spin-polarised): 73 s on 4 vCPUs (Intel Xeon).", "Together these used 27 vCPU-minutes."]}}